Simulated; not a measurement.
{"formula": "Rb3Ta2AsS11", "space_group": "Cc", "property": "the gap, split-off energies, and Rashba and valley splittings of an insulator", "method": {"name": "a study of the band edges with spin–orbit coupling, starting from the crystal as relaxed in r²SCAN+rVV10", "program": "dft", "settings": {"functional": "r2SCAN"}, "run_in": "r²SCAN with spin–orbit coupling", "as_run": ["The DFT code calculated the crystal again in r²SCAN with spin–orbit coupling, self-consistently and with no atom moved."], "in_general": "The DFT code finds the band edges self-consistently with spin–orbit coupling, on the ground state's structure. A Rashba or other linear coefficient is half the slope at which the spins' branches part, from where time reversal joins them. In r²SCAN, split-off energies lie typically 5% under the measurements in Carrier and Wei (arXiv:cond-mat/0403409). One giant Rashba splitting matches Sakano's photoemission (arXiv:1205.3005). The gaps are too narrow. The DFT code gives the levels and spins. Our own scripts take their differences and slopes, and take the crystal field out of a split-off energy by Hopfield's model."}, "notes": ["The DFT code calculated the crystal again in r²SCAN with spin–orbit coupling, self-consistently and with no atom moved."], "values": {"band_gap_with_spin–orbit_coupling_in_r²SCAN_in_eV": 2.1, "split-off_energy_of_the_valence_edge_in_r²SCAN_in_eV": null, "spin_splitting_at_the_valence_edge_in_r²SCAN_in_meV": 0, "linear_coefficient_of_the_valence_edge's_spin_splitting_in_r²SCAN_in_eV_Å": 0.02, "share_of_Rashba's_pattern_in_the_valence_edge's_spins_in_r²SCAN_in_%": 0, "share_of_the_valence_edge's_spins_on_one_axis_in_r²SCAN_in_%": null, "overall_share_of_the_valence_edge's_spins_on_one_axis_in_r²SCAN_in_%": null, "split-off_energy_of_the_conduction_edge_in_r²SCAN_in_eV": null, "spin_splitting_at_the_conduction_edge_in_r²SCAN_in_meV": 18, "linear_coefficient_of_the_conduction_edge's_spin_splitting_in_r²SCAN_in_eV_Å": null, "share_of_Rashba's_pattern_in_the_conduction_edge's_spins_in_r²SCAN_in_%": null, "share_of_the_conduction_edge's_spins_on_one_axis_in_r²SCAN_in_%": null, "overall_share_of_the_conduction_edge's_spins_on_one_axis_in_r²SCAN_in_%": null, "valley_splitting_of_the_valence_edge_in_r²SCAN_in_meV": 0}, "structure": {"cell": {"a": 14.492, "b": 12.793, "c": 9.602, "beta": 99.45}, "sites": [["Rb", "4a", 0, 0.0655, 0], ["Rb", "4a", 0.1175, 0.4188, 0.7573], ["Rb", "4a", 0.2478, 0.0782, 0.6701], ["Ta", "4a", 0.1998, 0.2303, 0.2773], ["Ta", "4a", 0.3851, 0.2928, 0.091], ["As", "4a", 0.4656, 0.1568, 0.8296], ["S", "4a", 0.0317, 0.1672, 0.681], ["S", "4a", 0.0959, 0.3047, 0.074], ["S", "4a", 0.1177, 0.3424, 0.4293], ["S", "4a", 0.1328, 0.0826, 0.3308], ["S", "4a", 0.202, 0.2085, 0.0217], ["S", "4a", 0.2986, 0.4566, 0.0359], ["S", "4a", 0.3052, 0.4057, 0.2415], ["S", "4a", 0.332, 0.2509, 0.473], ["S", "4a", 0.3658, 0.1673, 0.3024], ["S", "4a", 0.3997, 0.3151, 0.8379], ["S", "4a", 0.4012, 0.1032, 0.0196]], "relaxed_in": "r²SCAN+rVV10", "starting_structure": "a measured one from the Crystallography Open Database"}, "notes_on_the_results": {"notes": ["Band gap with the coupling: 2.10 eV, indirect, from Γ to a point near k = (0.83, 0, −0.58), against 2.12 eV without it. At the conduction edge's k-point the direct gap is only 80 meV wider. Here k is in the reciprocal axes of the conventional cell.", "Without the coupling, neither edge is a threefold level that lies clear of the other bands, so no split-off energy is given.", "Spins at the valence edge: the band's two branches lie within 1 meV of each other. Near Γ they have no splitting that is linear in k, or one with a coefficient under 0.05 eV Å. The fit gives about 0.020, which is too small for this tool to resolve.", "Spins at the conduction edge: the band's two branches lie 18 meV apart. The edge lies 0.099 Å⁻¹ from the zone-boundary point k = (1, 0, −0.5), where time reversal makes them meet, and 18 meV lower than the band there. The mean of the two branches is lower at the edge too, and without the coupling the edge already lies 0.09 Å⁻¹ from that point. So it has been moved by something besides the splitting, and no linear coefficient describes it. Close to that point the band's branches part by 2αk, with α of 0.40 eV Å along [2 0 1] and next to nothing across it, which doesn't count as the edge's."]}, "run_times": {"this_calculation": ["r²SCAN single point (34 atoms, 12 k-points): 32 s on 4 vCPUs (AMD EPYC).", "r²SCAN single point (34 atoms, 48 k-points): 20 s on 16 vCPUs (AMD EPYC).", "r²SCAN single point with band energies, 3 runs (34 atoms, 12 k-points): from 29 s (bands at 45 k-points) to 46 s (bands at 59 k-points) on 16 vCPUs (AMD EPYC), summing to 1.8 min.", "r²SCAN+SOC single point with band energies (34 atoms, 12 k-points, with a search for the band edges over many further k-points): 3.1 min on 16 vCPUs (AMD EPYC).", "Together these used 85 vCPU-minutes."]}}